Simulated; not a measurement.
{"formula": "Na3SbS3", "space_group": "P2_13", "property": "relaxed structure and formation energy", "method": {"name": "r²SCAN", "program": "dft", "known_error": "On compounds other than oxides and halides in our tests, it missed measured formation enthalpies by 0.06 eV per atom and volumes by 1.6% on average. Its competing phases and elements may have used one too. Put on one zero, their energies agreed within 0.13 meV per atom in nine of ten, but about one magnetic run in fifty ended in another state."}, "notes": ["A learned potential took the relaxation's first steps, and DFT finished it. No distortion of lower symmetry was looked for, except any that an order of spins or orbitals brings, so the crystal may be unstable against one.", "The values with spin–orbit coupling rest on a further run, with no atom moved. All the others leave it out.", "The hull is built from a list of measured and predicted phases of these elements, in the same method. Most of those were relaxed by a learned potential and then loosely by DFT, which in a few left the potential's cell as it was.", "A label such as Na1 counts that element's sites, in the structure's order.", "The formation energy is relative to bcc Na, rhombohedral Sb and orthorhombic S₈.", "A real form can lie above another if it is made at high pressure or temperature. DFT can also misrank two forms, as r²SCAN puts rutile above anatase, and hcp Co above bcc.", "The gap in r²SCAN is typically 20 to 30% too narrow, by our tests."], "structure": {"cell": {"a": 8.661}, "sites": [["Na", "4a", 0.0603, 0.0603, 0.0603], ["Na", "4a", 0.5691, 0.5691, 0.5691], ["Na", "4a", 0.8261, 0.8261, 0.8261], ["Sb", "4a", 0.2843, 0.2843, 0.2843], ["S", "12b", 0.0146, 0.2496, 0.3574]], "relaxed_in": "r²SCAN", "before_relaxation": {"source": "a calculated one from the Materials Project", "space_group": "P2_13", "cell": {"a": 8.639}, "sites": [["Na", "4a", 0.0612, 0.0612, 0.0612], ["Na", "4a", 0.5687, 0.5687, 0.5687], ["Na", "4a", 0.8251, 0.8251, 0.8251], ["Sb", "4a", 0.2857, 0.2857, 0.2857], ["S", "12b", 0.0149, 0.2499, 0.3583]]}}, "values": {"formation_energy_eV_per_atom": -1.043, "energy_above_hull_meV_per_atom": 8, "cohesive_energy_eV_per_atom": 3.13, "band_gap_eV": 2.78, "gap_is_direct": false, "least_direct_gap_eV": 2.88, "density_g_per_cm3": 2.93, "volume_Å3_per_atom": 23.21, "magnetic_order": "none", "formation_energy_with_spin_orbit_eV_per_atom": -1.041, "band_gap_with_spin_orbit_eV": 2.75, "least_direct_gap_with_spin_orbit_eV": 2.81, "dimensions_of_bonding": 3, "is_polar": false, "nearest_neighbours_Å": {"Sb–S": 2.44, "Na–S": 2.86}, "neighbours": {"Na1": "6 S (3 at 2.86 and 3 at 3.08 Å) [NaS₆ octahedron, angles 74 to 105°]", "Na2": "6 S (3 at 2.87 and 3 at 3.04 Å)", "Na3": "6 S (3 at 3.03 and 3 at 3.14 Å) [NaS₆ octahedron, angles 84 to 108°]", "Sb": "3 S at 2.44 Å [SbS₃ trigonal pyramid]", "S": "1 Sb at 2.44 Å and 6 Na at 2.86 to 3.14 Å"}, "shortest_distances_of_other_pairs_Å": {"Na–Sb": 3.36, "Na–Na": 3.4}, "lowest_mixture_of_other_formulas": [{"formula": "NaSbS2", "space_group": "C2/c", "share_of_atoms": 0.571, "formation_energy_eV_per_atom": -0.808, "structure_is_from": "the Materials Project"}, {"formula": "Na2S", "space_group": "Fm-3m", "share_of_atoms": 0.429, "formation_energy_eV_per_atom": -1.274, "structure_is_from": "the Materials Project"}], "energy_above_that_mixture_meV_per_atom": -36}, "notes_on_the_results": {"notes": ["Through its 6 S, Na1 shares faces with 4 Na and 1 Sb, edges with 3 Na, and corners with 12 Na (Na–S–Na 138 to 152°) and 3 Sb. Through its 6 S, Na2 shares faces with 4 Na, edges with 3 Na and 3 Sb, and corners with 12 Na (Na–S–Na 136 to 152°). Through its 6 S, Na3 shares faces with 2 Na, edges with 6 Na, and corners with 12 Na (Na–S–Na 123 to 142°) and 6 Sb. Through its 3 S, Sb shares a face with 1 Na, edges with 3 Na, and corners with 9 Na.", "The crystal lies 8 meV per atom above another structure of this formula, one built by analogy with a form of Na₃SbO₃, in space group I-43m. That structure has a formation energy of −1.052 eV per atom and 26.3 Å³ per atom, and is listed with 28 atoms in its primitive cell. On its own mesh of k-points, that structure's gap is 2.7 eV in r²SCAN.", "The relaxed crystal is itself among the listed phases, one from the Materials Project, and the Materials Project or the COD lists a sample in its space group.", "No moments survive from a start with parallel spins.", "The band gap is indirect, from a point near k = (0.4, 0, 0.2) to R. The least direct gap lies at a point near k = (0.27, 0.26, 0.26). Here k is in the reciprocal axes of the conventional cell."]}, "run_times": {"relaxation_and_ground_state": ["The learned potential PET-MAD, first guess at the structure, which DFT may not use (28 atoms): 12 s on 4 vCPUs (Intel Xeon).", "r²SCAN single point, 3 runs (28 atoms): from 19 s (3×3×3 k-mesh) to 37 s (3×3×3 k-mesh, spin-polarised) on 4 vCPUs (AMD EPYC), summing to 83 s.", "r²SCAN relaxation (28 atoms, 3×3×3 k-mesh, 4 steps): 15 s on 16 vCPUs (AMD EPYC).", "r²SCAN single point with band energies, 3 runs (28 atoms, 3×3×3 k-mesh): from 26 s (bands at 32 k-points) to 56 s (bands at 85 k-points) on 16 vCPUs (AMD EPYC), summing to 1.8 min.", "r²SCAN+SOC single point with band energies, 2 runs (28 atoms, 3×3×3 k-mesh, bands at 12 k-points): 33 to 39 s each on 16 vCPUs (AMD EPYC).", "Together these used 59 vCPU-minutes."]}}